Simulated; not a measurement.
{"formula": "BaSi(PO4)2", "space_group": "C2/m", "property": "point defect", "of": {"defect": "Nb on Si's site"}, "method": {"name": "HSE06 supercell at one k-point, with the atoms held where r²SCAN left them after a search in PBEsol, and corrected for its size", "program": "VASP 6.6.1, with our DFT code for the band gap and the permittivities, and pydefect 0.10.1 for the correction", "known_error": "Twenty donors' levels were 0.13 eV from measured ones on average, but the eight deeper than 0.1 eV were 0.3 off and the worst 1.2."}, "notes": ["Charges from +1 to −3 were calculated, in a supercell of 96 atoms whose images lie 10.5 Å apart. There, at one mean-value k-point, away from Γ, VASP relaxed 24 defect structures with PBEsol, and then, with r²SCAN, the best at each charge that the defect held. A relaxation stops, often at its first step in the second functional, once it is predicted to gain under 4 meV more in the first or 8 meV in the second, and that gain is counted. One that runs out of steps may have up to 50 meV left. The size correction (after Kumagai and Oba) uses a static permittivity of 7.1 to 9.3 by axis.", "VASP then ran HSE06 on five of the defect's structures and on the perfect cell, with the atoms held. Those are the states that were stable in r²SCAN or might become so, with any other spin that lay lowest in PBEsol but that neither of the two could hold, and the hybrid hasn't tested any other charge. The valence-band top is the perfect cell's highest level, moved by r²SCAN's step from its k-point to the true top, and the gap of 7.4 eV is HSE06's by our DFT code.", "Where Nb has a partly filled d or f shell, its levels are less sure, since its structures and spins come from semilocal functionals, and a hybrid too can misplace such a shell.", "Each charge's spin was chosen at a k-point that splits degenerate levels, and in PBEsol unless another came close there, so a higher one may be the true one. Only the nearest neighbours are listed, so longer bonds may be left out.", "The remaining notes are on the crystal's structure and ground state.", "The gap in r²SCAN is typically 20 to 30% too narrow, by our tests."], "caution": "Some of these results are doubtful; see the notes after them.", "values": {"host_band_gap_eV": 7.39, "stable_charges": [1, 0, -1, -2, -3], "transition_levels": [{"charges": "+1/0", "above_valence_band_eV": 3.21, "below_conduction_band_eV": 4.19}, {"charges": "0/-1", "above_valence_band_eV": 5.13, "below_conduction_band_eV": 2.26}, {"charges": "-1/-2", "above_valence_band_eV": 6.63, "below_conduction_band_eV": 0.76}, {"charges": "-2/-3", "above_valence_band_eV": 6.83, "below_conduction_band_eV": 0.56}]}, "structure": {"cell": {"a": 7.902, "b": 4.974, "c": 7.658, "beta": 94.73}, "sites": [["Ba", "2a", 0, 0, 0], ["Si", "2c", 0, 0, 0.5], ["P", "4i", 0.3658, 0, 0.6909], ["O", "4i", 0.2171, 0, 0.5524], ["O", "4i", 0.3203, 0, 0.8793], ["O", "8j", 0.0233, 0.2478, 0.3348]], "relaxed_in": "r²SCAN", "starting_structure": "a calculated one from the Open Quantum Materials Database"}, "ground_state": {"method": "r²SCAN", "program": "our DFT code", "energy_above_hull_meV_per_atom": 0, "magnetic_order": "none"}, "notes_on_the_results": {"notes": ["As the Fermi level rises through the gap, the defect's charge goes from +1 to 0, then −1, then −2, then −3. (+1/0) lies 3.21 eV above the valence-band top and 4.19 eV below the conduction-band bottom. (0/−1) lies 5.13 eV above the valence-band top and 2.26 eV below the conduction-band bottom. (−1/−2) lies 6.63 eV above the valence-band top and 0.76 eV below the conduction-band bottom. (−2/−3) lies 6.83 eV above the valence-band top and 0.56 eV below the conduction-band bottom.", "Counting from the valence-band top, the study from r²SCAN's energies, in the same gap, has (+1/0) at 3.52 eV; (0/−1) at 5.26 eV; (−1/−2) at 6.24 eV; (−2/−3) at 6.87 eV.", "At a charge of +1, it has 6 O at 1.92 to 2.00 Å, where Si had 6 O at 1.73 to 1.79 Å. At a charge of 0, with one unpaired electron and 92% of the atoms' spin on one Nb, it has 6 O at 1.94 to 2.07 Å, where Si had 6 O at 1.73 to 1.79 Å. At a charge of −1, with two unpaired electrons and 95% of the atoms' spin on one Nb, it has 6 O at 2.02 to 2.16 Å, where Si had 6 O at 1.73 to 1.79 Å. At a charge of −2, with one unpaired electron and 91% of the atoms' spin on one Nb, it has 5 O at 1.90 to 2.14 Å, where Si had 6 O at 1.73 to 1.79 Å (of which 1 O is now 2.41 Å away), and lies 0.6 Å off the site, and one O atom has moved 1.3 Å off its site. At a charge of −3, it has 5 O at 1.92 to 2.20 Å, where Si had 6 O at 1.73 to 1.79 Å (of which 1 O is now 2.59 Å away), and lies 0.7 Å off the site, and one O atom has moved 1.5 Å off its site.", "At a charge of +1, HSE06 leaves a force of 0.7 eV/Å, net of any in the perfect cell, on an atom, so that state might gain up to some tenths of an eV by relaxing.", "In r²SCAN another spin lay about as low at a charge of −3. The hybrid may not have been run with that spin, so such a charge may be more stable than it seems here.", "The charge −2 is stable by only 0.10 eV, which is within this method's error, so it may not be stable at all. HSE06 often makes so wide a gap too narrow, by a few tenths of an eV or, in the widest, by over 2 eV, so levels may lie further from one edge or both than is given, and one just inside the true gap may be missed."]}, "run_times": {"this_property": ["Our DFT code, r²SCAN single point (12 atoms, 64 k-points): 7 s on 4 vCPUs (AMD EPYC).", "Our DFT code, HSE06 single point with band energies (12 atoms, 36 k-points, bands at 2 k-points): 30 s on 16 vCPUs (AMD EPYC).", "Our DFT code, r²SCAN single point with band energies (12 atoms, 147 k-points, bands at 4 k-points): 12 s on 4 vCPUs (AMD EPYC).", "Our DFT code, r²SCAN DFPT Γ-point phonons, permittivity and Born charges with their ground state (12 atoms, 64 k-points, further k-points of its own for the field's response): 18 s on 16 vCPUs (AMD EPYC).", "pydefect, finite-size charge corrections, 30 runs: 2 to 4 s each on 4 vCPUs (AMD EPYC), summing to 76 s.", "Its runs, timed or not, include those on the perfect crystal, and the semilocal search for the defect's structures."]}}